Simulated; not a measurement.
{"formula": "NbRu4Sn3", "space_group": "I4/mmm", "property": "Mössbauer parameters", "of": {"nucleus": "119Sn"}, "method": {"name": "r²SCAN", "program": "dft", "known_error": "In our tests its isomer shifts missed 27 measured ones by 0.12 mm/s on average, and its splittings were typically a quarter off, and too large for tin(II)."}, "notes": ["The parameters are for atoms at rest. Velocities are for the γ ray of 23.87 keV. The splitting has the sign of eQVzz, for the excited level's tabulated quadrupole moment Q of −132 mb (Stone, IAEA, INDC(NDS)-0833, 2021). A site's number counts its element's sites in the structure's order.", "The hyperfine field rests on the calculated magnetic order, leaves out its orbital and dipolar parts, and isn't given as a value. At Sb in Pd₂MnSb it was 15% too large (Phys. Rev. C 13, OSTI 7362589).", "The isomer shift is against CaSnO₃ or SnO₂, from the density at the nucleus by a straight line that is fitted to the measured shifts of 27 sites. How well it ranks similar crystals hasn't been tested.", "Spin–orbit coupling is left out, which can move the gradients at and beside Sn. In our tests it moved some heavy elements' by next to nothing, and Bi's in Bi₂Se₃ by over half.", "The gradients are those of the magnetic state, whose order, uneven filling of the orbitals or slight distortion can give a site a gradient or an asymmetry that the structure's symmetry forbids.", "Where the asymmetry is near 1, the signs and Vzz's axis say little."], "caution": "The crystal's structure or ground state is in some doubt; see the notes after the results.", "values": {"sites": {"Sn1": {"isomer_shift_mm_per_s": 1.22, "quadrupole_splitting_mm_per_s": -0.73, "Vzz_1e21_V_per_m2": 8.81, "asymmetry": 0.05, "Vzz_axis": "along c", "contact_hyperfine_field_T": null}, "Sn2": {"isomer_shift_mm_per_s": 1.31, "quadrupole_splitting_mm_per_s": 0.41, "Vzz_1e21_V_per_m2": -4.46, "asymmetry": 0.82, "Vzz_axis": "along c", "contact_hyperfine_field_T": null}}, "mean_isomer_shift_mm_per_s": 1.28}, "structure": {"cell": {"a": 4.559, "c": 12.542}, "sites": [["Nb", "2a", 0, 0, 0], ["Ru", "8g", 0, 0.5, 0.1233], ["Sn", "2b", 0, 0, 0.5], ["Sn", "4e", 0, 0, 0.2474]], "relaxed_in": "r²SCAN", "starting_structure": "a calculated one from the Alexandria database"}, "ground_state": {"method": "r²SCAN", "program": "dft", "energy_above_hull_meV_per_atom": 58, "magnetic_order": "ferromagnetic", "kind_of_order_is_decided_in_this_method": false}, "notes_on_the_results": {"notes": ["At Sn1 the calculation gives a contact hyperfine field of +3.6 T, counted as positive along the crystal's net spin moment.", "At Sn2 the calculation gives a contact hyperfine field of +10.3 T, counted as positive along the crystal's net spin moment.", "By Löwdin's projections, Sn1's valence shell holds 1.20 s and 2.72 p electrons, of which the p orbital along the axis of Vzz holds 0.81 electrons, and the two across it 0.95 each on average; Sn2's valence shell holds 1.22 s and 2.64 p electrons, of which the p orbital along the axis of Vzz holds 0.93 electrons, and the two across it 0.86 each on average. These counts move charge from anions to cations, so they compare only between sites with like neighbours, and to about 0.03 electron. In our tests an imbalance of under 0.2 electron followed the gradient poorly. In a few test crystals an s electron was worth about +3.6 mm/s of shift, and a p electron −0.4.", "The remaining notes are on the crystal's structure and ground state.", "The magnetic order is undecided, since the lowest states are too close to rank with confidence. DFT often gives a metal weak moments that the real one lacks, so this one's may not be real.", "A distortion to a lower symmetry strains the crystal by up to 2.6%, which is averaged out in the structure that is given."]}, "run_times": {"this_property": ["r²SCAN single point with electric field gradients, 2 runs (16 atoms, spin-polarised): 49 s (320 k-points) and 81 s (720 k-points) on 16 vCPUs (AMD EPYC).", "r²SCAN single point (16 atoms, 400 k-points, spin-polarised): 73 s on 16 vCPUs (AMD EPYC).", "Together these used 54 vCPU-minutes."]}}